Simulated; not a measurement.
{"formula": "Ag6Al", "space_group": "I4/mmm", "property": "plasma frequency and Fermi velocity", "method": {"name": "r²SCAN", "program": "The DFT code and BoltzTraP2 26.3.1", "known_error": "In our tests on 28 metals, its plasma frequencies missed the measured ones by 13% in the median and were mostly too high, most of all in the magnets Fe and FeSn, at 1.7 and 2.6 times the measured."}, "notes": ["BoltzTraP2 interpolated the bands from 1106 irreducible k-points. The sums over the Fermi surface are at 300 K, without spin–orbit coupling. The plasma frequency is Drude's, unscreened. All electrons are taken to have one mean free path λ, which isn't calculated. Correlations that make electrons heavier are left out."], "values": {"plasma_frequency_eV": 7.22, "rms_fermi_velocity_1e5_m_per_s": 11.3, "resistivity_times_mean_free_path_1e-16_ohm_m2": 11.3, "lowest_plasma_frequency_eV": 7.14, "highest_plasma_frequency_eV": 7.26, "resistivity_times_mean_free_path_along_best_axis_1e-16_ohm_m2": 10.7, "resistivity_times_mean_free_path_along_worst_axis_1e-16_ohm_m2": 12.5}, "structure": {"cell": {"a": 2.929, "c": 27.681}, "sites": [["Ag", "4e", 0, 0, 0.1406], ["Ag", "4e", 0, 0, 0.2866], ["Ag", "4e", 0, 0, 0.4343], ["Al", "2a", 0, 0, 0]], "relaxed_in": "r²SCAN", "starting_structure": "a calculated one from the Alexandria database"}, "ground_state": {"method": "r²SCAN", "program": "dft", "energy_above_hull_meV_per_atom": 32, "magnetic_order": "none"}, "notes_on_the_results": {"notes": ["The plasma frequency is 7.26 eV in the ab plane and 7.14 along c, with a root mean square of 7.22. On their own k-mesh, these sums have 0.27 states per eV and atom at the Fermi level.", "The resistivity times λ is 10.7 × 10⁻¹⁶ Ω m² in the ab plane and 12.5 along c, with a harmonic mean of 11.3."]}, "run_times": {"this_property": ["r²SCAN single point with band energies, 2 runs (7 atoms, 400 k-points): 14 s (bands at 80 k-points) and 21 s (bands at 198 k-points) on 4 vCPUs (Intel Xeon).", "r²SCAN single point with band energies, 5 runs (7 atoms, 400 k-points): from 7 s (bands at 320 k-points) to 18 s (bands at 1,106 k-points) on 16 vCPUs, summing to 53 s.", "BoltzTraP2, band interpolation and Boltzmann transport, 4 runs (7 atoms): from 9 s (7 bands, 198 irreducible k-points) to 17 s (7 bands, 1,106 irreducible k-points) on 4 vCPUs (AMD EPYC), summing to 49 s.", "Together these used 20 vCPU-minutes."]}}